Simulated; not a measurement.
{"formula": "Ba2Mg3Pd2", "space_group": "C2/m", "property": "relaxed structure and formation energy", "method": {"name": "r²SCAN", "program": "dft", "known_error": "On alloys and other crystals with few anions or none in our tests, it missed measured formation enthalpies by 0.05 eV per atom and volumes by 1.5% on average. Its competing phases and elements may have used any of our builds. Put on one zero, their energies agreed within 0.13 meV per atom in nine of ten, but about one magnetic run in fifty ended in another state."}, "notes": ["A learned potential took the relaxation's first steps, and DFT finished it. No distortion of lower symmetry was looked for, except any that an order of spins or orbitals brings, so the crystal may be unstable against one.", "The hull is built from a list of measured and predicted phases of these elements, in the same method. Most of those were relaxed by a learned potential and then loosely by DFT, which in a few left the potential's cell as it was.", "In our tests the cohesive energies of 22 transition metals missed by 0.4 eV per atom on average, and a compound carries its elements' errors in proportion.", "The states at the Fermi level are averaged over about 0.1 eV.", "A label such as Mg1 counts that element's sites, in the structure's order.", "The formation energy is relative to bcc Ba, hcp Mg and fcc Pd (ferromagnetic in r²SCAN, unlike the real metal; the moments lower that metal by about 10 meV per Pd atom).", "Our list of phases has no other structure of this formula, so none was compared."], "values": {"formation_energy_eV_per_atom": -0.435, "energy_above_hull_meV_per_atom": 25, "cohesive_energy_eV_per_atom": 2.92, "band_gap_eV": 0.0, "states_at_fermi_level_per_eV_per_atom": 0.51, "unenhanced_sommerfeld_coefficient_mJ_per_K2_per_mol_of_atoms": 1.2, "density_g_per_cm3": 4.86, "volume_Å3_per_atom": 27.38, "magnetic_order": "none", "dimensions_of_bonding": 3, "is_polar": false, "nearest_neighbours_Å": {"Mg–Pd": 2.77, "Ba–Pd": 3.25}, "neighbours": {"Ba": "4 Pd (1 at 3.25, 2 at 3.48 and 1 at 3.68 Å), 8 Mg at 3.54 to 3.82 Å and 3 Ba (1 at 4.11 and 2 at 4.14 Å)", "Mg1": "4 Pd at 2.80 Å, 2 Mg at 3.13 Å and 6 Ba (4 at 3.74 and 2 at 3.82 Å) [icosahedron]", "Mg2": "3 Pd (2 at 2.77 and 1 at 2.90 Å), 3 Mg (2 at 3.01 and 1 at 3.13 Å) and 5 Ba (1 at 3.54, 2 at 3.66 and 2 at 3.77 Å)", "Pd": "5 Mg (2 at 2.77, 2 at 2.80 and 1 at 2.90 Å), 4 Ba (1 at 3.25, 2 at 3.48 and 1 at 3.68 Å) and 1 Pd at 3.43 Å"}, "lowest_mixture_of_other_formulas": [{"formula": "BaMg2Pd", "space_group": "Cmcm", "share_of_atoms": 0.762, "formation_energy_eV_per_atom": -0.43, "structure_is_by_analogy": true}, {"formula": "Ba2Pd", "space_group": "R3m", "share_of_atoms": 0.143, "formation_energy_eV_per_atom": -0.452, "structure_is_from": "OQMD"}, {"formula": "MgPd", "space_group": "Pm-3m", "share_of_atoms": 0.095, "formation_energy_eV_per_atom": -0.717, "structure_is_from": "the Materials Project"}], "energy_above_that_mixture_meV_per_atom": 25}, "structure": {"cell": {"a": 11.862, "b": 4.416, "c": 8.251, "beta": 117.53}, "sites": [["Ba", "4i", 0.3632, 0, 0.231], ["Mg", "2a", 0, 0, 0], ["Mg", "4i", 0.1531, 0, 0.4265], ["Pd", "4i", 0.3692, 0, 0.7885]], "relaxed_in": "r²SCAN", "before_relaxation": {"source": "a calculated one from the Alexandria database", "space_group": "C2/m", "cell": {"a": 11.94, "b": 4.434, "c": 8.262, "beta": 117.41}, "sites": [["Ba", "4i", 0.3625, 0, 0.229], ["Mg", "2a", 0, 0, 0], ["Mg", "4i", 0.1519, 0, 0.4279], ["Pd", "4i", 0.3661, 0, 0.7875]]}}, "notes_on_the_results": {"notes": ["The relaxed crystal is itself among the listed phases, one from Alexandria.", "No moments survive from a start with parallel spins."]}, "run_times": {"relaxation_and_ground_state": ["The learned potential PET-MAD, first guess at the structure, which DFT may not use (7 atoms): 11 s on 4 vCPUs (Intel Xeon).", "r²SCAN single point, 3 runs (7 atoms): from 11 s (192 k-points, light settings) to 19 s (192 k-points, spin-polarised, light settings) on 4 vCPUs (AMD EPYC), summing to 44 s.", "r²SCAN single point (7 atoms, 480 k-points): 10 s on 16 vCPUs (AMD EPYC).", "r²SCAN relaxation (7 atoms, 200 k-points, 5 steps): 18 s on 16 vCPUs (Intel Xeon).", "r²SCAN single point with band energies (7 atoms, 240 k-points, bands at 314 k-points): 12 s on 16 vCPUs (AMD EPYC).", "Together these used 14 vCPU-minutes."]}}